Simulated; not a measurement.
{"formula": "SrCaTeSe", "space_group": "R3m", "property": "point defect", "of": {"defect": "Sr vacancy"}, "method": {"name": "HSE06 supercell at one k-point, with the atoms held where r²SCAN+rVV10 left them after a search in PBEsol, and corrected for its size", "program": "VASP 6.6.1, with our DFT code for the band gap and the permittivities, and pydefect 0.10.1 for the correction", "known_error": "This sort of defect wasn't checked systematically, but donors' levels deeper than 0.1 eV were 0.3 eV from measured ones on average, and anion vacancies' 0.5 eV; it binds localised holes less deeply than our study in r²SCAN, by up to 2 eV in the widest gaps."}, "notes": ["Charges from +2 to −2 were calculated, in a supercell of 48 atoms whose images lie 11.8 Å apart. There, at one mean-value k-point, away from Γ, VASP relaxed 25 defect structures with PBEsol, and then, with r²SCAN+rVV10, the best at each charge that the defect held. A relaxation stops, often at its first step in the second functional, once it is predicted to gain under 4 meV more in the first or 8 meV in the second, and that gain is counted. One that runs out of steps may have up to 50 meV left. The size correction (after Kumagai and Oba) uses a static permittivity of 10.8 to 10.9 by axis.", "At a charge of 0 or above, the vacancy's holes can bond the anions around it in many ways. So further starting structures brought those anions together, or moved one towards the empty site. The most promising new structures, if any, were also relaxed in r²SCAN+rVV10, and count where it finds them clearly lower. A still lower one isn't ruled out.", "The remaining notes are on the crystal's structure and ground state.", "The gap in r²SCAN+rVV10 is typically 20 to 30% too narrow, by our tests.", "With spin–orbit coupling a gap in r²SCAN+rVV10 is usually too narrow, so it needn't be nearer the real one than the gap without."], "caution": "Some of these results are doubtful; see the notes after them.", "structure": {"cell": {"a": 4.442, "c": 21.86}, "sites": [["Sr", "3a", 0, 0, 0], ["Ca", "3a", 0, 0, 0.4895], ["Te", "3a", 0, 0, 0.2401], ["Se", "3a", 0, 0, 0.7486]], "relaxed_in": "r²SCAN+rVV10", "starting_structure": "a calculated one from the Alexandria database"}, "values": {"host_band_gap_eV": 2.41, "stable_charges": null, "transition_levels": [{"charges": "+2/-1", "above_valence_band_eV": null, "below_conduction_band_eV": null}, {"charges": "-1/-2", "above_valence_band_eV": null, "below_conduction_band_eV": null}]}, "ground_state": {"method": "r²SCAN+rVV10", "program": "our DFT code", "energy_above_hull_meV_per_atom": 42, "magnetic_order": "none"}, "notes_on_the_results": {"notes": ["VASP then ran HSE06 on four of the defect's structures and on the perfect cell, with the atoms held. Those are the states that were stable in r²SCAN or might become so, and the hybrid hasn't tested any other charge. The valence-band top is the perfect cell's highest level, moved by r²SCAN's step from its k-point to the true top, and the gap of 2.4 eV is HSE06's by our DFT code. These values leave out spin–orbit coupling, which narrows the ground state's gap by 0.24 eV.", "As the Fermi level rises through the gap, the defect's charge seems to go from +2 to −1, then −2. (+2/−1) isn't settled: at a charge of −1, the study in r²SCAN, with self-interaction taken out, traps its hole, and the hybrid binds it less than that study does, and by under 0.6 eV if at all, on a structure from that study. The charge of +2 may not be stable at all, since the state at a charge of 0 may lie lower. (−1/−2) isn't settled: at a charge of −1, the study in r²SCAN, with self-interaction taken out, traps its hole, and the hybrid binds it less than that study does, and by under 0.6 eV if at all, on a structure from that study.", "Counting from the valence-band top, the study from r²SCAN+rVV10's energies, in the same gap, has (+2/−1) unsettled at 0.27 eV; (−1/−2) at 0.79 eV. That study's energy at a charge of −1 isn't plain r²SCAN's, whose self-interaction tends to spread a carrier. The trapped hole's energy is taken from its orbital, as calculated in the same structure without that carrier. Not all of that study's levels are settled.", "At a charge of −2, its 3 nearest Se (at first 3.13 Å away) move about 0.1 Å outwards, and its 3 nearest Te (at first 3.28 Å away) move by under 0.05 Å on average. At a charge of +2, one Te atom nearby moves 2.8 Å, into the empty site, and then has 2 Te at 2.98 Å and 2 Se at 3.06 Å.", "With self-interaction taken out, the study in r²SCAN traps a hole 0.79 eV from the valence-band top, at a charge of −1. Methods can differ by half an eV or more on such a carrier, even on one structure.", "These further numbers aren't settled. A state at a charge of −1 isn't counted, since a carrier is bound less than in r²SCAN with its self-interaction taken out. If it is counted, then by HSE06's own states, at +2, +1, −1 and −2, (+2/−1) lies 0.46 eV above the valence-band top, and (−1/−2) lies 0.48 eV above the valence-band top. The energy of so spread a hole depends on the cell. At its one k-point, the perfect crystal's highest filled level lies 0.20 eV below the valence-band top, and the hole gains up to 0.09 eV by exchange with itself.", "At a charge of +2 it has in effect become Te on Sr's site beside a vacancy of Te. No barrier to that change was calculated, so a plain vacancy may persist, with other levels. Only the nearest neighbours are listed, so longer bonds may be left out.", "HSE06 often makes so wide a gap too narrow, by a few tenths of an eV or, in the widest, by over 2 eV, so levels may lie further from one edge or both than is given, and one just inside the true gap may be missed."]}, "run_times": {"this_property": ["Our DFT code, r²SCAN single point, 2 runs (4 atoms): 6 s (108 k-points) and 10 s (338 k-points) on 4 vCPUs (AMD EPYC).", "Our DFT code, r²SCAN single point with band energies, 2 runs (4 atoms, 108 k-points): 8 s (bands at 8 k-points) and 13 s (bands at 69 k-points) on 4 vCPUs (AMD EPYC).", "Our DFT code, HSE06 single point (4 atoms, 108 k-points): 14 s on 16 vCPUs (AMD EPYC).", "Our DFT code, r²SCAN single point with band energies (4 atoms, 196 k-points, bands at 4 k-points): 7 s on 4 vCPUs (AMD EPYC).", "Our DFT code, r²SCAN DFPT Γ-point phonons, permittivity and Born charges with their ground state (4 atoms, 108 k-points, further k-points of its own for the field's response): 47 s on 4 vCPUs (AMD EPYC).", "pydefect, finite-size charge corrections, 30 runs: 1 to 3 s each on 4 vCPUs (AMD EPYC), summing to 51 s.", "Its runs, timed or not, include those on the perfect crystal, and the semilocal search for the defect's structures."]}}